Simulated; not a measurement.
{"series": "The residual resistivity of amorphous Ti–W–N with Ti:W about 3:2", "what_changes": "the share of N", "about": "These values are gathered from the members' own records, and the series may have further members that aren't given here. A pair of members is compared in the methods that have both. The methods disagree on it if two put it in opposite orders, each by more than any stated margin, and it's otherwise too close to tell if one is within that margin. Signs are counted likewise. A percentage is null where the mean size is within the margin. Agreement between methods doesn't show that they're right.", "quantities": [{"quantity": "the residual resistivity, in µΩ·cm", "methods_and_checks": ["The Kubo–Greenwood formula on plane-wave DFT in VASP, with our own extrapolation from an added scattering rate η to none, in three glasses of about 140 atoms that a learned potential quenched, with their atoms at rest after relaxations by a learned potential and then PBEsol. The cells' scatter leaves a value unsure by several per cent or more, in all the methods alike, so close members' order is unsure. We haven't tested the size of the glass's cell, or the speed of its quench. This method missed its lab check on glasses. r²SCAN (or PBEsol, for one with moments) was off by a factor of 1.5 on average, where our limit for passing is 1.35, against the measured resistivities of 14 amorphous alloys of transition metals with Si, Al or N. It was too low for 12 of them, and sevenfold too low for the richest in Si. It also put two of Ti with Si in the wrong order, among three pairs that differ only in composition. All were of two elements, only one had N, and none had Cu, Ru, Rh, Ir, B, C, O or two transition metals."], "members": [{"member": "10.0 at.% N", "note": "A glass began to crystallise in its first quench, and was cooled again faster.", "r²SCAN": 157.0, "PBEsol": 144.0, "LDA": 140.0}, {"member": "25.0 at.% N", "note": "Its elements have begun to part, on the scale of the whole cell, so the value may depend on the cell's size.", "r²SCAN": 189.0, "PBEsol": 173.0, "LDA": 169.0}, {"member": "40.0 at.% N", "note": "Its elements have begun to part, on the scale of the whole cell, so the value may depend on the cell's size. A glass began to crystallise in its first quench, and was cooled again faster.", "r²SCAN": 232.0, "PBEsol": 216.0, "LDA": 213.0}], "agreement": {"margin": 10.0, "all methods": {"on_each_member's_sign": {"agree": 3, "disagree": 0}, "on_each_pair's_order": {"agree": 3, "disagree": 0}}, "PBEsol against r²SCAN": {"on_each_member's_sign": {"agree": 3, "disagree": 0}, "on_each_pair's_order": {"agree": 3, "disagree": 0}, "mean_difference": -15.0, "mean_absolute_difference_as_percent_of_the_mean_size": 7.8, "mean_absolute_difference_in_changes_between_members_as_percent_of_their_mean_size": 4.0}, "LDA against r²SCAN": {"on_each_member's_sign": {"agree": 3, "disagree": 0}, "on_each_pair's_order": {"agree": 3, "disagree": 0}, "mean_difference": -18.7, "mean_absolute_difference_as_percent_of_the_mean_size": 9.7, "mean_absolute_difference_in_changes_between_members_as_percent_of_their_mean_size": 4.0}}}]}